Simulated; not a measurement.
{"formula": "SrMnOS", "space_group": "Cmc2_1", "property": "electric field gradients and quadrupole couplings", "method": {"name": "r²SCAN", "program": "dft", "known_error": "In our tests on 74 crystals, none a known magnet or with a U, 83 quadrupole couplings lay typically 10% from the measured ones, but small ones can be far off, and in four salts with nearly degenerate d orbitals Fe's Mössbauer splittings were mostly 1.6 to 3 times too large."}, "notes": ["The gradients are for atoms at rest. Vzz is the tensor's principal value of largest size. A coupling is the size of eQVzz/h, for the isotope's tabulated quadrupole moment Q (Stone, IAEA, INDC(NDS)-0833, 2021).", "The gradients are those of the magnetic state, whose order, uneven filling of the orbitals or slight distortion can give a site a gradient or an asymmetry that the structure's symmetry forbids. Where it makes a site's atoms differ, the largest is given. An NQR line leaves out the hyperfine field of that order, which would split it.", "The remaining notes are on the crystal's structure and ground state.", "r²SCAN can choose the wrong magnetic order, or give one to a crystal that really has none."], "caution": "The crystal's structure or ground state is in some doubt; see the notes after the results.", "values": {"sites": {"Sr": {"Vzz_1e21_V_per_m2": 6.15, "asymmetry": 0.73, "isotope": "87Sr", "quadrupole_coupling_size_MHz": 45.4, "highest_NQR_line_MHz": 7.22}, "Mn": {"Vzz_1e21_V_per_m2": -6.95, "asymmetry": 0.38, "Vzz_axis": "at 23° to its shortest bond (to O)", "isotope": "55Mn", "quadrupole_coupling_size_MHz": 55.5, "highest_NQR_line_MHz": 16.2}, "O": {"Vzz_1e21_V_per_m2": 3.07, "asymmetry": 0.57, "isotope": "17O", "quadrupole_coupling_size_MHz": 1.9, "highest_NQR_line_MHz": 0.54}, "S": {"Vzz_1e21_V_per_m2": -2.91, "asymmetry": 0.78, "isotope": "33S", "quadrupole_coupling_size_MHz": 4.89, "highest_NQR_line_MHz": 2.68}}}, "structure": {"cell": {"a": 3.963, "b": 13.534, "c": 6.007}, "sites": [["Sr", "4a", 0, 0.1576, 0], ["Mn", "4a", 0, 0.4367, 0.0796], ["O", "4a", 0, 0.4396, 0.4113], ["S", "4a", 0, 0.1657, 0.4968]], "relaxed_in": "r²SCAN", "starting_structure": "a calculated one from the Open Quantum Materials Database"}, "ground_state": {"method": "r²SCAN", "program": "dft", "energy_above_hull_meV_per_atom": 4, "magnetic_order": "antiferromagnetic"}, "notes_on_the_results": {"notes": ["By Löwdin's projections, Mn's d orbitals hold 5.35 electrons, and dxy + dx²−y² − (dxz + dyz)/2 − dz² is −0.03, with z along the axis of Vzz. These counts move charge from anions to cations, so they compare only between sites with like neighbours, and to about 0.03 electron. A positive imbalance makes Vzz more positive, but uneven p orbitals, which aren't counted, often outweigh it.", "The remaining notes are on the crystal's structure and ground state.", "Without a U, the gap in r²SCAN of a compound with moments on an open d shell can be several times too narrow."]}, "run_times": {"this_property": ["r²SCAN single point with electric field gradients (16 atoms, 120 k-points, spin-polarised): 29 s on 16 vCPUs (AMD EPYC).", "r²SCAN single point (16 atoms, 120 k-points, spin-polarised): 30 s on 16 vCPUs (AMD EPYC).", "Together these used 16 vCPU-minutes."]}}